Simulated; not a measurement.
{"formula": "Ga2SbP", "space_group": "I-42d", "property": "effective masses", "method": {"name": "r²SCAN without spin–orbit coupling or phonons, as the bare bands' conductivity masses, averaged over each edge's carriers at 300 K", "program": "The DFT code and BoltzTraP2 26.3.1", "known_error": "In our tests against HSE06 with spin–orbit coupling, r²SCAN's mean masses were 8% off for the electrons of 12 semiconductors and 13% off for the holes of nine, which were mostly too light."}, "notes": ["A carrier's mass is the harmonic mean over directions.", "The distance to the next band is the least at one k-point, among the states within 0.1 eV of the edge.", "Spin–orbit coupling on its heavy atoms can change the masses markedly.", "Coordinates of k are in the reciprocal axes of the conventional cell.", "The remaining notes are on the crystal's structure and ground state.", "The gap in r²SCAN is typically 20 to 30% too narrow, by our tests.", "With spin–orbit coupling a gap in r²SCAN is usually too narrow, so it needn't be nearer the real one than the gap without."], "values": {"electron_mass_mₑ": 0.18, "electron_masses_by_direction_mₑ": {"in the ab plane": 0.17, "along c": 0.18}, "electron_density_of_states_mass_mₑ": 0.77, "effective_density_of_conduction_states_at_300_K_per_cm3": 1.7e+19, "conduction_bottom_at": "zone-boundary point k = (0.5, 0.5, 0)", "distance_to_the_next_conduction_band_eV": 0.0, "hole_mass_mₑ": 0.36, "hole_masses_by_direction_mₑ": {"in the ab plane": 0.4, "along c": 0.3}, "hole_density_of_states_mass_mₑ": 0.47, "effective_density_of_valence_states_at_300_K_per_cm3": 8e+18, "valence_top_at": "Γ", "distance_to_the_next_valence_band_eV": 0.03}, "structure": {"cell": {"a": 5.795, "c": 11.493}, "sites": [["Ga", "8d", 0.2872, 0.25, 0.125], ["Sb", "4a", 0, 0, 0], ["P", "4b", 0, 0, 0.5]], "relaxed_in": "r²SCAN", "starting_structure": "a calculated one from the Alexandria database"}, "ground_state": {"method": "r²SCAN", "program": "dft", "energy_above_hull_meV_per_atom": 37, "magnetic_order": "none"}, "notes_on_the_results": {"notes": ["The conduction band comes within 0.02 eV of its bottom at Γ too.", "Two bands meet at the conduction bottom."]}, "run_times": {"this_property": ["r²SCAN single point with band energies (8 atoms, 75 k-points, bands at 30 k-points): 7 s on 4 vCPUs (AMD EPYC).", "r²SCAN single point with band energies, 5 runs (8 atoms, 75 k-points): from 8 s (bands at 161 k-points) to 29 s (bands at 320 k-points) on 16 vCPUs, summing to 80 s.", "BoltzTraP2, band interpolation and Boltzmann transport (8 atoms, 7 bands, 659 irreducible k-points): 27 s on 4 vCPUs (AMD EPYC).", "Together these used 24 vCPU-minutes."]}}